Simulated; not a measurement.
{"formula": "RbNiAsCl6", "space_group": "P312", "property": "relaxed structure and formation energy", "method": {"name": "r²SCAN+U+rVV10 (U = 2.4 eV on Ni)", "program": "dft", "known_error": "On oxides and halides with a U in our tests, it missed measured formation enthalpies by 0.03 eV per atom and volumes by 2% on average. Its competing phases and elements may have used any of our builds. Put on one zero, their energies agreed within 0.13 meV per atom in nine of ten, but about one magnetic run in fifty ended in another state."}, "notes": ["A learned potential took the relaxation's first steps, and DFT finished it. No distortion of lower symmetry was looked for, except any that an order of spins or orbitals brings, so the crystal may be unstable against one.", "The hull is built from a list of measured and predicted phases of these elements, in the same method. Most of those were relaxed by a learned potential and then loosely by DFT, which in a few left the potential's cell as it was.", "The energies of the metals with a U, and of O₂, F₂ and Cl₂, each have a shift that is fitted to measured formation enthalpies.", "The formation energy is relative to bcc Rb, Ni's fitted energy, grey As and Cl₂'s fitted energy.", "Our list of phases has no other structure of this formula, so none was compared.", "In our tests on five chlorides and bromides, the gap in r²SCAN with a U was up to 1.5 eV too narrow.", "r²SCAN+U+rVV10 can choose the wrong magnetic order, or give one to a crystal that really has none."], "caution": "Some of these results are doubtful; see the notes after them.", "values": {"formation_energy_eV_per_atom": -1.161, "energy_above_hull_meV_per_atom": 75, "band_gap_eV": 2.91, "gap_is_direct": false, "least_direct_gap_eV": 2.94, "density_g_per_cm3": 2.82, "volume_Å3_per_atom": 28.2, "magnetic_order": "ferromagnetic", "kind_of_order_is_decided_in_this_method": false, "net_moment_μB_per_formula_unit": 2.0, "dimensions_of_bonding": 3, "is_polar": false, "nearest_neighbours_Å": {"Ni–Cl": 2.41, "As–Cl": 2.5, "Rb–Cl": 3.23}, "neighbours": {"Rb": "6 Cl at 3.23 Å [RbCl₆ octahedron, angles 77 to 105°]", "Ni": "6 Cl at 2.41 Å [NiCl₆ octahedron, angles 86 to 95°]", "As": "6 Cl at 2.50 Å [AsCl₆ octahedron, angles 82 to 95°]", "Cl": "1 Ni at 2.41 Å, 1 As at 2.50 Å (Ni–Cl–As 96°) and 1 Rb at 3.23 Å"}, "lowest_mixture_of_other_formulas": [{"formula": "Rb3As2Cl9", "space_group": "P-3m1", "share_of_atoms": 0.518, "formation_energy_eV_per_atom": -1.483, "structure_is_from": "OQMD"}, {"formula": "NiCl2", "space_group": "R-3m", "share_of_atoms": 0.333, "formation_energy_eV_per_atom": -1.039, "structure_is_from": "the Materials Project"}, {"formula": "AsCl3", "space_group": "P2_12_12_1", "share_of_atoms": 0.148, "formation_energy_eV_per_atom": -0.821, "structure_is_from": "the Materials Project"}], "energy_above_that_mixture_meV_per_atom": 75}, "structure": {"cell": {"a": 6.331, "c": 7.313}, "sites": [["Rb", "1a", 0, 0, 0], ["Ni", "1d", "1/3", "2/3", 0.5], ["As", "1f", "2/3", "1/3", 0.5], ["Cl", "6l", 0.0107, 0.3706, 0.6918]], "relaxed_in": "r²SCAN+U+rVV10 (U = 2.4 eV on Ni)", "before_relaxation": {"source": "a calculated one from the Alexandria database", "space_group": "P312", "cell": {"a": 6.44, "c": 7.427}, "sites": [["Rb", "1a", 0, 0, 0], ["Ni", "1d", "1/3", "2/3", 0.5], ["As", "1f", "2/3", "1/3", 0.5], ["Cl", "6l", 0.0127, 0.3779, 0.6885]]}}, "notes_on_the_results": {"notes": ["The lowest orders that were compared lie within 1 meV per magnetic atom of each other, so in this method the crystal would order only below about 10 K, if at all, unless other pairs of spins couple more strongly.", "Through its 6 Cl, Ni shares edges with 3 As. Through its 6 Cl, As shares edges with 3 Ni. That count leaves out Rb.", "The magnetic order is undecided, since the lowest states are too close to rank with confidence.", "Occupations of the d shells' natural orbitals, out of 1 for each spin, with U = 2.4 eV on Ni: Ni, majority 1.00 × 5 and minority 1.00 × 3, 0.17 × 2.", "The band gap is indirect, from a point near k = (0.14, 0.1, 0.5) to a point near k = (0.62, −0.29, 0.28). Both edges of the gap belong to the minority spin. The least direct gap within one spin lies at a point near k = (0.33, −0.14, 0.44). Here k is in the reciprocal axes of the conventional cell."]}, "run_times": {"relaxation_and_ground_state": ["The learned potential PET-OMat, first guess at the structure, which DFT may not use (9 atoms): 10 s on 4 vCPUs (Intel Xeon).", "r²SCAN+U+rVV10 single point, 7 runs: from 12 s (9 atoms, 24 k-points, light settings) to 46 s (9 atoms, 180 k-points, spin-polarised) on 4 vCPUs (Intel Xeon), summing to 2.8 min.", "r²SCAN+U+rVV10 single point, 2 runs (spin-polarised): 22 s (9 atoms, 192 k-points) and 26 s (18 atoms, 96 k-points) on 16 vCPUs (Intel Xeon).", "r²SCAN+U+rVV10 relaxation (9 atoms, 48 k-points, spin-polarised, 5 steps): 11 s on 16 vCPUs (Intel Xeon).", "r²SCAN+U+rVV10 single point with band energies, 2 runs (9 atoms, 192 k-points, spin-polarised): 26 s (bands at 57 k-points) and 43 s (bands at 36 k-points) on 16 vCPUs (Intel Xeon).", "Together these used 46 vCPU-minutes."]}}